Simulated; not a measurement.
{"formula": "NiPtO4", "space_group": "Cmmm", "property": "Bader charges", "method": {"name": "r²SCAN+U (U = 2.4 eV on Ni), with Bader's analysis of the density", "program": "our DFT code", "known_error": "In our tests on over 100 crystals, our DFT code's and VASP's mean charges of an element differed by 0.01 e in the median, and by about 0.3 e at most, in perchlorates, where our DFT code's match a calculation with all the electrons."}, "notes": ["A Bader charge is not an oxidation state: in a salt it's usually smaller, and in an alloy it also counts how the atoms share the space.", "Our own script averages the atoms' charges, and gives any maximum of the density on a bond between two like atoms of a non-metal or metalloid to those atoms.", "Electrons between the atoms, as in an electride, count as an atom's unless the density has a maximum there.", "The values leave out spin–orbit coupling.", "The remaining notes are on the crystal's structure and ground state.", "The magnetic orders were compared without spin–orbit coupling, which is strong on Pt, and can change which is lowest.", "r²SCAN+U can choose the wrong magnetic order, or give one to a crystal that really has none."], "caution": "The crystal's structure or ground state is in some doubt; see the notes after the results.", "structure": {"cell": {"a": 6.256, "b": 6.513, "c": 3.072}, "sites": [["Ni", "2a", 0, 0, 0], ["Pt", "2c", 0.5, 0, 0.5], ["O", "4h", 0.1961, 0, 0.5], ["O", "4i", 0, 0.3091, 0]], "relaxed_in": "r²SCAN+U (U = 2.4 eV on Ni)", "starting_structure": "a calculated one from the Open Quantum Materials Database"}, "values": {"mean_charges_e": {"Ni": 1.48, "Pt": 1.96, "O": -0.86}, "mean_basin_volumes_Å3": {"Ni": 8.0, "Pt": 11.5, "O": 10.8}}, "ground_state": {"method": "r²SCAN+U", "program": "our DFT code", "energy_above_hull_meV_per_atom": 40, "magnetic_order": "antiferromagnetic"}, "notes_on_the_results": {"notes": ["The remaining notes are on the crystal's structure and ground state.", "The crystal comes out as a metal with its U, which suits insulators: a U favours moments, and an order of charges or orbitals that would open a gap can be missed."]}, "run_times": {"this_property": ["Our DFT code, r²SCAN+U single point with Bader charges (12 atoms, 300 k-points, spin-polarised): 38 s on 4 vCPUs (AMD EPYC)."]}}